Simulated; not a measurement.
{"formula": "Rb2NaGdF6", "space_group": "Fm-3m", "property": "band gap", "method": {"name": "HSE06, without phonons or spin–orbit coupling", "program": "dft", "known_error": "In our tests on 19 halides to which it gave over 6 eV, HSE06 was 2 eV narrower than the measured gap on average."}, "notes": ["HSE06 with spin–orbit coupling isn't set up here for magnets.", "The remaining notes are on the crystal's structure and ground state.", "r²SCAN can choose the wrong magnetic order, or give one to a crystal that really has none."], "caution": "The crystal's structure or ground state is in some doubt; see the notes after the results.", "values": {"band_gap_eV": 8.35, "gap_type": "direct", "valence_top_at": "Γ", "conduction_bottom_at": "Γ", "least_direct_gap_eV": 8.35, "band_gap_with_spin_orbit_eV": null}, "structure": {"cell": {"a": 8.906}, "sites": [["Rb", "8c", 0.25, 0.25, 0.25], ["Na", "4a", 0, 0, 0], ["Gd", "4b", 0.5, 0.5, 0.5], ["F", "24e", 0.2527, 0, 0]], "relaxed_in": "r²SCAN", "starting_structure": "a calculated one from the Open Quantum Materials Database"}, "ground_state": {"method": "r²SCAN", "program": "dft", "energy_above_hull_meV_per_atom": 23, "band_gap_eV": 6.29, "magnetic_order": "ferromagnetic", "kind_of_order_is_decided_in_this_method": false}, "notes_on_the_results": {"notes": ["Both edges belong to the majority spin.", "The remaining notes are on the crystal's structure and ground state.", "The magnetic order is undecided, since the lowest states are too close to rank with confidence."]}, "run_times": {"this_property": ["HSE06 single point with band energies (10 atoms, 3×3×3 k-mesh, bands at 3 k-points, spin-polarised): 16 s on 16 vCPUs (Intel Xeon)."]}}